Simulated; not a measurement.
{"material": "Na(110) on LaB₆(111) (calcium hexaboride structure)", "family": "metal films on borides", "design": {"metal": "Na(110)", "substrate": "LaB6(111)"}, "interface": "Na(110) on LaB₆(111) (calcium hexaboride structure)", "metal_structure": "bcc", "model": "A clean film on a clean face, at 0 K. It is strained to a common cell with at least six of its atoms to a layer, and never to a smaller one or a multiple of that, even where the two lattices match, so it usually meets the face at many different sites. The work of adhesion is the work to part them, or twice the metal's surface energy if that is less. The contact angle follows from it by the Young–Dupré equation.", "method": "r²SCAN+rVV10 with PAW at 450 eV, in the DFT code. The learned potential PET-MAD searched for the face's reconstruction and the film's placing, and DFT relaxed the lowest that it found, with the ceramic's lower half held and the film's outer layers rigid. There is no dipole correction. Each material's crystal and surface energy, and an insulator's band edges, were calculated once beforehand, and aren't among this design's timed runs.", "check_against_measurements": {"summary": "The work of adhesion was compared with published wetting, mostly read at second hand (Samsonov 1973, Passerone 2006 and 2007, and others). Nearly all is of liquid drops, whose works were divided by 0.78, the median ratio of the liquids' measured tensions to the calculated surface energies. On 18 pairs, changes were 1.21 J/m² off, against 1.36 for predicting none. All 18 were calculated to wet fully, though 13 were measured at over 90°, perhaps on oxidised faces. Each value is then twice the metal's surface energy, whatever the substrate. With one disputed pair, Cu on TiB₂, the method is no better than predicting no change. The height is unchecked. Those pairs are all on TiB₂, ZrB₂ and HfB₂, so the other borides are unchecked, as are films of Sb, Bi and compounds.", "properties": {"work of adhesion": {"bar": "missed, with an error in a change of 1.21 J/m² where at most 0.45 was allowed, and 55% of signs right where 80% were needed", "least_change_taken_as_resolved": "1.3 J/m²"}}}, "caution": "Some of these results are doubtful; see the notes after them.", "work_of_adhesion_J_per_m2": 0.53, "work_to_part_J_per_m2": 0.84, "work_to_part_before_sides_relax_J_per_m2": 1.04, "work_to_part_by_PET_MAD_J_per_m2": 0.8, "given_back_as_sides_relax_J_per_m2": {"film": 0.17, "ceramic": 0.02}, "contact_angle_degrees": 0, "metal_surface_energy_J_per_m2": 0.26, "ceramic_surface_energy_mean_of_both_faces_J_per_m2": 1.83, "first_layer_above_highest_ceramic_atom_angstrom": 2.33, "first_layer_to_nearest_ceramic_atom": {"Na–B": {"least_angstrom": 2.69, "mean_angstrom": 2.98, "film_atoms": 7, "film_atoms_near_the_least": 6, "near_means_within_angstrom": 0.35}, "Na–La": {"least_angstrom": 3.91, "mean_angstrom": 4.22, "film_atoms": 7, "film_atoms_near_the_least": 4, "near_means_within_angstrom": 0.35}}, "in_the_top_angstrom_of_a_cell_of_the_bare_face": "6 B and 1 La", "area_angstrom2": 89.4, "film_principal_strains": [0.0342, -0.0148], "angle_as_laid_between_film_shortest_in_plane_bond_and_face_shortest_repeat_degrees": 23.4, "k_mesh": [5, 2, 1], "crystals": ["LaB₆ is indexed in Pm-3m, with a = 4.147 Å, as DFT relaxed it. It started from the Crystallography Open Database's entry 2104747, which PET-MAD relaxed first."], "structure_relaxed_by_PET_MAD": {"cell_angstrom": [[5.864, 0.0, 0.0], [2.932, 15.236, 0.0], [0.0, 0.0, 30.47]], "elements": ["B", "B", "B", "B", "B", "B", "B", "B", "B", "La", "La", "La", "B", "B", "B", "B", "B", "B", "B", "B", "B", "B", "B", "B", "B", "B", "B", "B", "B", "B", "La", "La", "La", "B", "B", "B", "B", "B", "B", "B", "B", "B", "B", "B", "B", "B", "B", "B", "B", "B", "B", "La", "La", "La", "B", "B", "B", "B", "B", "B", "B", "B", "B", "B", "B", "B", "B", "B", "B", "B", "B", "B", "La", "La", "La", "B", "B", "B", "B", "B", "B", "B", "B", "B", "Na", "Na", "Na", "Na", "Na", "Na", "Na", "Na", "Na", "Na", "Na", "Na", "Na", "Na", "Na", "Na", "Na", "Na", "Na", "Na", "Na", "Na", "Na", "Na", "Na", "Na", "Na", "Na"], "positions_angstrom": [[3.741, 4.613, 5.5], [6.673, 9.692, 5.5], [3.741, 14.77, 5.5], [5.865, 0.933, 5.501], [2.933, 6.012, 5.501], [5.865, 11.091, 5.501], [2.125, 4.612, 5.502], [5.057, 9.691, 5.502], [7.989, 14.77, 5.502], [2.932, 1.693, 5.956], [5.864, 6.772, 5.956], [2.932, 11.85, 5.956], [4.993, 3.889, 6.272], [2.061, 8.968, 6.272], [4.993, 14.047, 6.272], [5.864, 2.379, 6.272], [2.932, 7.458, 6.272], [5.864, 12.537, 6.272], [0.872, 3.889, 6.273], [3.804, 8.968, 6.273], [6.736, 14.047, 6.273], [0.881, 2.876, 7.732], [3.814, 7.955, 7.732], [6.746, 13.034, 7.732], [5.864, 4.404, 7.731], [2.932, 9.483, 7.731], [5.864, 14.561, 7.731], [4.982, 2.877, 7.731], [2.05, 7.955, 7.731], [4.982, 13.034, 7.731], [2.934, 15.234, 8.316], [2.934, 5.076, 8.316], [5.866, 10.155, 8.316], [2.052, 2.201, 8.723], [4.984, 7.28, 8.723], [7.917, 12.358, 8.723], [2.932, 0.677, 8.723], [5.864, 5.756, 8.723], [2.932, 10.834, 8.723], [3.812, 2.201, 8.723], [6.744, 7.28, 8.723], [3.812, 12.358, 8.723], [3.81, 1.186, 10.178], [6.743, 6.264, 10.175], [3.81, 11.343, 10.174], [2.932, 2.707, 10.177], [5.864, 7.785, 10.174], [2.932, 12.864, 10.177], [2.056, 1.184, 10.178], [4.988, 6.262, 10.176], [7.92, 11.341, 10.174], [5.873, 3.374, 10.683], [2.939, 8.455, 10.682], [5.872, 13.538, 10.686], [4.992, 0.504, 11.161], [2.06, 5.583, 11.158], [4.991, 10.66, 11.151], [2.932, 4.07, 11.16], [5.863, 9.146, 11.152], [2.932, 14.226, 11.161], [0.874, 0.502, 11.162], [3.806, 5.582, 11.159], [6.737, 10.659, 11.152], [3.801, 4.576, 12.629], [6.733, 9.65, 12.618], [3.803, 14.73, 12.631], [5.865, 1.001, 12.631], [2.933, 6.083, 12.627], [5.863, 11.156, 12.62], [2.063, 4.578, 12.626], [4.991, 9.651, 12.614], [7.926, 14.731, 12.628], [2.93, 1.7, 12.955], [5.86, 6.768, 12.947], [2.926, 11.845, 12.944], [5.042, 3.857, 13.433], [2.105, 8.933, 13.43], [5.042, 14.006, 13.437], [5.867, 2.437, 13.434], [2.933, 7.516, 13.434], [5.866, 12.586, 13.43], [0.822, 3.86, 13.431], [3.753, 8.937, 13.428], [6.686, 14.009, 13.436], [5.902, 3.464, 16.016], [2.961, 5.154, 15.132], [5.84, 10.096, 15.072], [2.917, 8.574, 16.015], [5.917, 13.34, 16.017], [2.95, 15.199, 15.129], [2.996, 1.583, 16.858], [0.148, 1.553, 19.113], [3.066, 4.197, 19.023], [5.986, 6.458, 18.141], [3.09, 8.16, 19.367], [6.051, 10.348, 18.856], [3.137, 12.466, 18.535], [6.087, 14.524, 19.367], [6.061, 3.801, 21.994], [3.128, 5.978, 21.994], [6.061, 8.155, 21.994], [3.128, 10.331, 21.994], [6.061, 12.508, 21.994], [3.128, 14.684, 21.994], [3.128, 1.625, 21.994], [0.196, 1.625, 24.97], [3.128, 3.801, 24.97], [6.061, 5.978, 24.97], [3.128, 8.155, 24.97], [6.061, 10.331, 24.97], [3.128, 12.508, 24.97], [6.061, 14.684, 24.97]]}, "structure_relaxed_by_DFT": {"cell_angstrom": [[5.864, 0.0, 0.0], [2.932, 15.236, 0.0], [0.0, 0.0, 30.47]], "elements": ["B", "B", "B", "B", "B", "B", "B", "B", "B", "La", "La", "La", "B", "B", "B", "B", "B", "B", "B", "B", "B", "B", "B", "B", "B", "B", "B", "B", "B", "B", "La", "La", "La", "B", "B", "B", "B", "B", "B", "B", "B", "B", "B", "B", "B", "B", "B", "B", "B", "B", "B", "La", "La", "La", "B", "B", "B", "B", "B", "B", "B", "B", "B", "B", "B", "B", "B", "B", "B", "B", "B", "B", "La", "La", "La", "B", "B", "B", "B", "B", "B", "B", "B", "B", "Na", "Na", "Na", "Na", "Na", "Na", "Na", "Na", "Na", "Na", "Na", "Na", "Na", "Na", "Na", "Na", "Na", "Na", "Na", "Na", "Na", "Na", "Na", "Na", "Na", "Na", "Na", "Na"], "positions_angstrom": [[3.741, 4.613, 5.5], [6.673, 9.692, 5.5], [3.741, 14.77, 5.5], [5.865, 0.933, 5.501], [2.933, 6.012, 5.501], [5.865, 11.091, 5.501], [2.125, 4.612, 5.502], [5.057, 9.691, 5.502], [7.989, 14.77, 5.502], [2.932, 1.693, 5.956], [5.864, 6.772, 5.956], [2.932, 11.85, 5.956], [4.993, 3.889, 6.272], [2.061, 8.968, 6.272], [4.993, 14.047, 6.272], [5.864, 2.379, 6.272], [2.932, 7.458, 6.272], [5.864, 12.537, 6.272], [0.872, 3.889, 6.273], [3.804, 8.968, 6.273], [6.736, 14.047, 6.273], [0.881, 2.876, 7.732], [3.814, 7.955, 7.732], [6.746, 13.034, 7.732], [5.864, 4.404, 7.731], [2.932, 9.483, 7.731], [5.864, 14.561, 7.731], [4.982, 2.877, 7.731], [2.05, 7.955, 7.731], [4.982, 13.034, 7.731], [2.934, 15.234, 8.316], [2.934, 5.076, 8.316], [5.866, 10.155, 8.316], [2.052, 2.201, 8.723], [4.984, 7.28, 8.723], [7.917, 12.358, 8.723], [2.932, 0.677, 8.723], [5.864, 5.756, 8.723], [2.932, 10.834, 8.723], [3.812, 2.201, 8.723], [6.744, 7.28, 8.723], [3.812, 12.358, 8.723], [3.818, 1.181, 10.165], [6.749, 6.26, 10.165], [3.817, 11.339, 10.165], [2.933, 2.715, 10.165], [5.866, 7.793, 10.165], [2.933, 12.872, 10.166], [2.049, 1.182, 10.165], [4.982, 6.261, 10.164], [7.914, 11.34, 10.164], [5.864, 3.384, 10.6], [2.931, 8.462, 10.595], [5.862, 13.542, 10.598], [4.983, 0.508, 11.154], [2.051, 5.588, 11.152], [4.983, 10.666, 11.15], [2.934, 4.061, 11.15], [5.866, 9.138, 11.149], [2.933, 14.216, 11.154], [0.886, 0.509, 11.153], [3.818, 5.588, 11.151], [6.75, 10.667, 11.15], [3.815, 4.573, 12.602], [6.746, 9.65, 12.599], [3.815, 14.73, 12.605], [5.868, 1.016, 12.604], [2.936, 6.096, 12.601], [5.868, 11.173, 12.6], [2.06, 4.574, 12.607], [4.991, 9.651, 12.603], [7.924, 14.731, 12.61], [2.936, 1.697, 12.903], [5.869, 6.763, 12.913], [2.936, 11.846, 12.912], [5.05, 3.864, 13.433], [2.117, 8.94, 13.43], [5.05, 14.019, 13.438], [5.87, 2.442, 13.434], [2.938, 7.521, 13.431], [5.87, 12.597, 13.431], [0.825, 3.863, 13.433], [3.756, 8.94, 13.432], [6.69, 14.018, 13.44], [5.902, 3.506, 16.052], [2.963, 5.134, 15.146], [5.863, 10.074, 15.116], [2.935, 8.554, 16.058], [5.913, 13.309, 16.053], [2.964, 15.211, 15.154], [2.988, 1.571, 16.807], [0.11, 1.479, 18.985], [3.047, 4.26, 18.886], [5.984, 6.514, 18.046], [3.089, 8.193, 19.331], [6.001, 10.345, 18.792], [3.044, 12.433, 18.338], [5.998, 14.482, 19.294], [6.058, 3.807, 21.948], [3.125, 5.983, 21.948], [6.058, 8.16, 21.948], [3.125, 10.337, 21.948], [6.058, 12.513, 21.948], [3.125, 14.69, 21.948], [3.125, 1.63, 21.948], [0.193, 1.63, 24.924], [3.125, 3.807, 24.924], [6.058, 5.983, 24.924], [3.125, 8.16, 24.924], [6.058, 10.337, 24.924], [3.125, 12.513, 24.924], [6.058, 14.69, 24.924]]}, "work_of_adhesion_is_capped": "The calculated work to part is larger than the metal's own work of cohesion, so the work of adhesion is the latter. The work to part is the interface's, and a margin of under about 0.1 J/m² doesn't settle which would break first.", "notes_on_the_results": {"warnings": ["The first layer's atoms have moved sideways against one another by 1.1 Å in rms, so that layer has turned or rearranged under the rest of the film, and the results are for that structure. In PET-MAD this placing takes 0.80 J/m² to part, against a median of 0.79 for all 16."]}, "run_times": ["search of a film's placings with PET-MAD (112 atoms): 150 s on 16 vCPUs (AMD EPYC).", "r²SCAN+rVV10 relaxation of a slab, 5 runs (28 to 112 atoms): 22 to 325 s each on 16 vCPUs (AMD EPYC)."]}